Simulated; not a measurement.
{"formula": "NdCuS2", "space_group": "P2_1/c", "property": "point defect", "of": {"defect": "Tb on Nd's site"}, "method": {"name": "HSE06 supercell at one k-point, with the atoms held where r²SCAN left them after a search in PBEsol, and corrected for its size, with the 4f electrons of Tb held in the core, as many as Tb³⁺ has", "program": "VASP 6.6.1, with our DFT code for the band gap and the permittivities, and pydefect 0.10.1 for the correction", "known_error": "This sort of defect wasn't checked systematically, but donors' levels deeper than 0.1 eV were 0.3 eV from measured ones on average, and anion vacancies' 0.5 eV; any level at which the 4f shell of Tb gains or loses an electron is missing, and so is any charge that needs one."}, "notes": ["Charges from +2 to −2 were calculated, in a supercell of 48 atoms whose images lie 9.7 Å apart. There, at one mean-value k-point, away from Γ, VASP relaxed 17 defect structures with PBEsol, and then, with r²SCAN, the best at each charge that the defect held. A relaxation stops, often at its first step in the second functional, once it is predicted to gain under 4 meV more in the first or 8 meV in the second, and that gain is counted. One that runs out of steps may have up to 50 meV left. The size correction (after Kumagai and Oba) uses a static permittivity of 16.0 to 19.3 by axis.", "The 4f electrons of Tb are held in the core, so any band edge, level or trapping that they would bring is left out.", "An electron that might trap itself beside it wasn't sought. Only the nearest neighbours are listed, so longer bonds may be left out.", "The remaining notes are on the crystal's structure and ground state.", "Nd is calculated as trivalent, with its 4f electrons held in the core, so their moment and levels are left out. Its PAW file is pslibrary's, regenerated with an added f projector that was set by agreement with VASP.", "r²SCAN puts Cu's and Ag's filled d levels too high, so such a compound's gap is typically 0.6 to 1.1 eV too narrow, and can close."], "caution": "The crystal's structure or ground state is in some doubt; see the notes after the results.", "values": {"host_band_gap_eV": 2.07, "stable_charges": [0], "transition_levels": []}, "structure": {"cell": {"a": 6.522, "b": 7.19, "c": 6.863, "beta": 97.74}, "sites": [["Nd", "4e", 0.191, 0.0514, 0.3013], ["Cu", "4e", 0.4232, 0.6594, 0.4465], ["S", "4e", 0.0861, 0.7256, 0.4983], ["S", "4e", 0.4128, 0.1154, 0.7239]], "relaxed_in": "r²SCAN", "starting_structure": "a measured one from the Crystallography Open Database"}, "ground_state": {"method": "r²SCAN", "program": "our DFT code", "energy_above_hull_meV_per_atom": 0, "magnetic_order_without_4f_moments": "none"}, "notes_on_the_results": {"notes": ["VASP then ran HSE06 on one of the defect's structures and on the perfect cell, with the atoms held. Those are the states that were stable in r²SCAN or might become so, and the hybrid hasn't tested any other charge. The valence-band top is the perfect cell's highest level, moved by r²SCAN's step from its k-point to the true top, and the gap of 2.1 eV is HSE06's by our DFT code. The 4f electrons of Nd are held in the core, so any band edge, level or trapping that they would bring is left out.", "The defect is neutral at every Fermi level, with no level found in the gap. No positive state was found to be stable in the gap. No negative state was found to be stable in the gap.", "Counting from the valence-band top, the study from r²SCAN's energies, in the same gap, has no level in the gap.", "At a charge of 0, it has 7 S at 2.78 to 3.11 Å and 3 Cu at 3.27 to 3.38 Å, where Nd had 7 S at 2.83 to 3.10 Å and 3 Cu at 3.29 to 3.39 Å.", "The remaining notes are on the crystal's structure and ground state.", "Learned potentials relaxed some other structures of this formula and put them higher, and DFT didn't calculate them, so one may still be lower."]}, "run_times": {"this_property": ["Our DFT code, r²SCAN single point (16 atoms, 36 k-points): 8 s on 4 vCPUs (AMD EPYC 9R45).", "Our DFT code, HSE06 single point with band energies (16 atoms, 54 k-points, bands at 1 k-point): 3.1 min on 16 vCPUs (AMD EPYC).", "Our DFT code, r²SCAN single point with band energies (16 atoms, 60 k-points, bands at 4 k-points): 22 s on 4 vCPUs (AMD EPYC).", "Our DFT code, r²SCAN DFPT Γ-point phonons, permittivity and Born charges with their ground state (16 atoms, 90 k-points, 384-point k-mesh for the field's response in a reduced basis): 13 min on 16 vCPUs (AMD EPYC).", "pydefect, finite-size charge corrections, 14 runs: 3 to 5 s each on 4 vCPUs (AMD EPYC), summing to 46 s.", "Its runs, timed or not, include those on the perfect crystal, and the semilocal search for the defect's structures."]}}